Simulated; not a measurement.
{"formula": "Am2Sn2O7", "space_group": "Fd-3m", "property": "refractive index and optical absorption", "method": {"name": "r²SCAN by independent particles, moved to HSE06's gap, without excitons, local fields, phonons or spin–orbit coupling", "program": "dft", "known_error": "We have no test on magnets, and in our tests on 54 other crystals with direct gaps over 1.2 eV, it missed the refractive index measured below the gap by 3% on average."}, "notes": ["Spin–orbit coupling, which is left out, splits a partly filled f shell, and may change the gap and this spectrum markedly.", "The onsets share the error of HSE06's gap. We have no test on such magnets, and in our tests on four magnetic dioxides of actinides HSE06 missed the measured gap by 0.3 eV on average.", "The remaining notes are on the crystal's structure and ground state.", "Nearly all the compounds of Am from which the hull is built are copies of like elements' compounds, so a missing competing phase is likelier than usual.", "A partly filled 5f shell has several states in r²SCAN, and a calculation can end in one that is up to 0.1 eV per atom above the lowest, with another gap and another ranking of the magnetic orders. In our tests against measurement, r²SCAN bound trivalent americium too weakly, by about 0.8 eV for each Am atom, and tetravalent by 0.4. So it can make americium divalent where it really isn't.", "The ground state's moments on americium are the spins alone, without the orbital moments that spin–orbit coupling brings. In trivalent americium, the usual kind, the orbital moment cancels the spin, so americium may really have no moment.", "r²SCAN puts the filled 5f levels of americium too high and the empty ones too low, so the real gap may be much wider than r²SCAN's, as it was by 1.5 to 2 eV in our tests of three dioxides.", "The ground state's two gaps alone don't show whether spin–orbit coupling has inverted the bands.", "With spin–orbit coupling a gap in r²SCAN is usually too narrow, unless the bands are inverted, so it needn't be nearer the real one than the gap without.", "r²SCAN can choose the wrong magnetic order, or give one to a crystal that really has none."], "caution": "Some of these results are doubtful; see the notes after them.", "values": {"refractive_index_at_long_wavelengths": 2.09, "electronic_permittivity": 4.36, "refractive_index_at_589_nm": 2.2, "abbe_number": null, "onset_of_direct_absorption_at_1_per_μm_eV": 2.59, "onset_above_band_gap_eV": 0.09, "onset_of_direct_absorption_at_10_per_μm_eV": 2.83, "direct_absorption_at_589_nm_per_μm": 0, "efficiency_of_an_ideal_solar_cell_0.5_μm_thick_by_direct_absorption_percent": 10.1}, "structure": {"origin_choice": 2, "cell": {"a": 10.571}, "sites": [["Am", "16c", 0, 0, 0], ["Sn", "16d", 0.5, 0.5, 0.5], ["O", "8a", 0.125, 0.125, 0.125], ["O", "48f", 0.4165, 0.125, 0.125]], "relaxed_in": "r²SCAN", "starting_structure": "a guess, made by putting other elements into another crystal's structure, with its cell estimated from like compounds, by learned potentials and a fit to DFT's volumes"}, "ground_state": {"method": "r²SCAN", "program": "dft", "energy_above_hull_meV_per_atom": 0, "magnetic_order": "ferromagnetic"}, "notes_on_the_results": {"notes": ["Every transition is moved up by 2.07 eV, which makes the least direct gap 2.50 eV, as in HSE06. That is also its band gap.", "The transition across r²SCAN's least direct gap, at Γ, is forbidden or nearly so: its Kane energy 2|p|²/m is under 0.01 eV. The first transition at that point whose mean Kane energy is 1 eV or more lies 2.71 eV higher.", "Up to 9 eV, the mean ε₂, smoothed by 0.1 eV, has peaks of 3.1 at 2.9 eV, 2.1 at 3.4 eV, 0.87 at 3.8 eV and 2.9 at 6.3 eV.", "The index rises by 0.2085 from 656 to 486 nm, for an Abbe number of 5.8, which doesn't count, since the crystal absorbs at or near those wavelengths.", "Sunlight (AM1.5G) offers 6.2 mA/cm² above the band gap of 2.50 eV, of which a film 500 nm thick on a mirror, with no reflection at its front, absorbs 5.0. With only the radiative loss of a perfect absorber with that gap, a film's efficiency would be 10.1%. That is as uncertain as the absorption near the edge.", "The shift exceeds the gap that it corrects, so the strength of the absorption near the edge is uncertain. Where that absorption is strong, the index is uncertain too, even at long wavelengths. In a magnet one shift for all transitions is crude, and those within an ion's own shell, which colour many such crystals, are missing. With Am, spin–orbit coupling could lower the edge by anything from almost nothing to about 1.2 eV, and no value from this spectrum is corrected for that. If p, d or f levels of Am form a band edge, spin–orbit coupling mixes them, which can brighten a weak or forbidden transition, though not one that parity forbids. r²SCAN misplaces the f levels of Am, so the transitions from or to them are unreliable."]}, "run_times": {"this_property": ["HSE06 single point with band energies, 2 runs (22 atoms, 3×3×3 k-mesh, bands at 4 k-points, spin-polarised): 2.8 to 3.1 min each on 16 vCPUs (Intel Xeon).", "PBEsol+U single point, 2 runs (22 atoms, 2×2×2 k-mesh, spin-polarised): 19 to 21 s each on 4 vCPUs (Intel Xeon).", "PBEsol+U search for the lowest filling of the orbitals (22 atoms, 2×2×2 k-mesh, spin-polarised, light settings): 10 s on 4 vCPUs (Intel Xeon).", "r²SCAN single point with independent-particle optics, 2 runs (22 atoms, 128 k-points, spin-polarised): 65 s (1 k-point for the optics, 74 empty bands) and 18 min (113 empty bands, k·p interpolation between the k-points) on 4 vCPUs (Intel Xeon).", "Together these used 2.9 vCPU-hours."]}}